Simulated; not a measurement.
{"formula": "MnCoB2", "space_group": "Pmc2_1", "property": "magnetic ground state among collinear orders", "method": {"name": "r²SCAN", "program": "dft", "known_error": "On metals of V to Ni other than oxides and halides in our tests, it told rightly whether a magnet has a net moment or is an antiferromagnet in 82 of 96, made strong magnets' net moments 14% too large on average, and gave moments to 13 of 22 that have no magnetic order. Its competing phases and elements may have used any of our builds. Put on one zero, their energies agreed within 0.13 meV per atom in nine of ten, but about one magnetic run in fifty ended in another state."}, "notes": ["The moments are spins alone, and a site's is that within a sphere whose radius is about 0.4 of its atom's shortest bond.", "A label such as B1 counts that element's sites, in the structure's order.", "Moments that are too large can reverse the polarisation's sign, as they do in iron.", "r²SCAN puts the magnetic metals Cr, Fe and Co too low in energy beside many of their compounds, so one that has been made can seem unstable, most of all where that element is among its competing phases.", "In our tests r²SCAN made most magnetic metals' net moments too large, a few by over half. A weak moment can be several times too large, and even a large one may not be real."], "caution": "Some of these results are doubtful; see the notes after them.", "structure": {"cell": {"a": 2.977, "b": 3.974, "c": 5.427}, "sites": [["Mn", "2a", 0, 0.1251, 0], ["Co", "2b", 0.5, 0.3656, 0.3579], ["B", "2a", 0, 0.3782, 0.646], ["B", "2b", 0.5, 0.1424, 0.7121]], "relaxed_in": "r²SCAN", "starting_structure": "a calculated one from the Materials Project"}, "values": {"magnetic_order": "ferromagnetic", "kind_of_order_is_decided_in_this_method": true, "net_moment_μB_per_formula_unit": 2.31, "magnetisation_T": 0.84, "site_moments_μB": {"Mn": 2.19, "Co": 0.23, "B1": -0.08, "B2": -0.08}, "spin_polarisation_at_fermi_level_percent": -49, "list_of_orders": [{"order": "parallel spins", "energy_meV_per_magnetic_atom": 0}, {"order": "spins opposed in none of the Mn–Mn pairs at 2.89 Å, half at 2.98 Å and none at 3.97 Å", "energy_meV_per_magnetic_atom": 52}, {"order": "spins opposed in none of the Mn–Mn pairs at 2.89 Å, none at 2.98 Å and all at 3.97 Å", "energy_meV_per_magnetic_atom": 55}, {"order": "spins opposed in none of the Mn–Mn pairs at 2.89 Å, all at 2.98 Å and none at 3.97 Å", "energy_meV_per_magnetic_atom": 90}, {"order": "spins opposed in all of the Mn–Mn pairs at 2.89 Å, none at 2.98 Å and all at 3.97 Å", "energy_meV_per_magnetic_atom": 174}]}, "measured": ["Measured on Co0.5Mn0.5B (alloy, Pnma): saturation moment per atom 0.4245 μB (VSM)."], "ground_state": {"method": "r²SCAN", "program": "dft", "energy_above_hull_meV_per_atom": 63}, "notes_on_the_results": {"notes": ["By their coarse meshes of k-points, the list's energies can be several meV off.", "The polarisation is averaged over about 0.1 eV, and is negative since it favours the minority spin.", "Another structure of this formula, one from OQMD in space group Pmn2_1, lies 20 meV per atom below the crystal.", "This is the lowest state found from 19 collinear starts. The list's distances and energies, per Mn, are from rougher runs with fewer k-points, on the structure relaxed from parallel spins. With the two compared states relaxed and with the full k-points, the best other state of short period (spins opposed in none of the pairs at 2.89 Å, none at 2.98 Å and all at 3.97 Å) lies 48 meV per Mn higher. An order that turns over less often, as with two layers up and two down, or unevenly, as with one spin in four, lies closer to parallel spins, at +42 meV per Mn with the full k-points, but isn't counted as the best other state. The list leaves out further states, from +99 up."]}}